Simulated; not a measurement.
{"film": "amorphous In–Ga–Zn oxide (In:Ga:Zn = 1:2:1)", "defect": "one added H", "method": "Plane-wave PAW DFT in VASP 6.6.1, with the potentials In_d, Ga_d_GW, Zn, O and H, at 450 eV, in a periodic amorphous cell of about 72 metal atoms, made self-consistent at the one k-point (¼, ¼, ¼). Each run begins with a rough one in PBEsol, which in a charged cell gives a BRMIX warning, as it starts from neutral atoms. Every run is a single point at a structure that r²SCAN relaxed in our DFT code, in a cell that a learned potential had quenched. A defect's structure is a minimum from a search about one site. It needn't be the lowest there, nor its charge the stable one. The cell has one defect for about 100 O, and a uniform background cancels any charge. Its O are matched to the perfect film's by the least movement, which also names any vacant site, and a distance from the defect is from the nearest of that site and its H. r²SCAN and LAK are meta-GGAs, and HSE06 is a screened hybrid. A quadrupole coupling, as NMR sees it, is C_Q = eQV_zz/h, where V_zz is the largest principal value in size of the electric field gradient at the nucleus, with the atoms at rest and no spin. η is that tensor's asymmetry, from 0 to 1, and near 1 the sign of C_Q means little. Q is 2.85783 for ²H, −25.58 for ¹⁷O, 772 for ¹¹⁵In, 107 for ⁷¹Ga and 122 for ⁶⁷Zn, in mb (Pyykkö, Mol. Phys. 116, 1328, 2018), the last good to 8%. The cores are frozen, so their polarisation is left out. The atoms described are any H, any hydroxyl's O, the nearest metal to any H on metal and, where electrons are trapped, the nearby metal or pair of metals whose spheres gain most s electrons in r²SCAN. Beside an H, those must also match the metals that hold the electrons in our DFT code. If that leaves no O or no metal, the most changed one is added, which is that within 4 Å whose 1s level the defect moves most, up or down. In, Ga and Zn count as bonded to O within 2.65, 2.35 and 2.5 Å, and to H within 2.45, 2.2 and 2.25, and H to O within 1.3.", "film's_making": "The film is modelled by 8 cubic, periodic and stoichiometric cells of 171 atoms, with no surface and no hydrogen of their own. A learned potential cooled each from a melt, at 10 K/ps from 1,900 to 700 K, at no pressure. r²SCAN relaxed the cells to zero pressure, though a cube keeps a shear stress of about 1 GPa, and aged them: it put a vacancy (neutral, and +2) or a proton at each O, or a hydride beside each metal atom, relaxed, undid that and relaxed again, and kept any form that was over 0.04 eV lower with no O–O or metal–metal bond. A wider search can still find lower ones. A sputtered or ALD film isn't made so, and its structure may differ.", "known_errors": "Against PySCF's r²SCAN with all electrons in 11 small molecules, the gradients at In, Ga and Zn were on average 10 to 12% too small with the usual potentials, and 2 to 4% with semicore ones, which free the next s and p shells. With either they were about 4% too small at O, and 3% too large at H. In four cells of amorphous InGaZnO₄, semicore potentials raised In's by 10%, Ga's by 9% and Zn's by 4%. No value here is corrected for that. In five defects' cells with the usual potentials, a cutoff of 600 eV or four k-points moved an element's in r²SCAN by under 1% on average. No larger cell was tried, and no second code has repeated a film.", "lab_check": "Against seven measured couplings of Zn, Ga and O in crystalline oxides and hydroxides, r²SCAN's median miss was 20%, which misses our bar of 15%, LAK's 20% and HSE06's 18%. r²SCAN's were 20 to 26% too small at three Ga, 43% at the one Zn, and up to 17% too large at three O. With semicore potentials, which we tried afterwards, its median miss was 18%. We found none at In or H, or in a film.", "series": "Quadrupole couplings: added H atoms in amorphous In–Ga–Zn oxide (In:Ga:Zn = 1:2:1)", "cell": {"name": "cell 6, site 138", "atoms_with_no_defect": "In18 Ga36 Zn18 O99", "side_Å": 13.02, "film's_density_g/cm³": 5.66}, "charge": "+1", "hydrogen_is": "a hydroxyl", "atoms_within_4_Å_of_the_defect_or_described_below,_by_their_numbers_in_this_cell,_xyz_in_Å": "H 171: 0.00 0.00 0.00; O 116: 0.82 -0.55 0.22; O 73: -1.13 0.60 -0.92; Ga 34: 0.55 -2.08 -0.82; Ga 44: 1.48 -0.72 1.99; In 4: 0.22 0.94 -2.52; O 89: 1.87 1.48 -1.29; O 137: 0.34 2.58 0.96; O 135: 0.04 -1.30 -2.46; Ga 24: 1.97 1.99 0.46; O 159: -1.08 -2.64 -0.22; O 158: 0.13 0.24 2.93; In 16: -1.32 2.65 -0.44; In 12: -2.18 -1.13 -1.79; Ga 51: -0.54 1.91 2.45; O 138: -2.14 1.91 1.43; O 120: 2.58 0.86 1.76; Ga 26: -3.03 0.34 1.18; Zn 66: -1.28 -2.49 1.74; O 125: 0.59 -2.41 2.26; O 136: -2.55 -1.11 2.17; O 111: -3.58 -0.53 -0.36; O 122: 2.13 -2.87 -0.97; O 91: -0.94 2.93 -2.54", "nuclei": [{"nucleus": "²H of atom 171", "is": "a hydroxyl's H", "neighbours_(and_how_many_O_each_metal_has)": "nearest O at 1.016 and 1.58 Å; its O has Ga at 1.87 Å (4 O), Ga at 1.89 Å (5 O)", "C_Q_MHz": {"r²SCAN": 0.159, "LAK": 0.155, "HSE06": 0.159}, "η": {"r²SCAN": 0.11, "LAK": 0.12, "HSE06": 0.11}}, {"nucleus": "¹⁷O of atom 116", "is": "a hydroxyl's O", "neighbours_(and_how_many_O_each_metal_has)": "Ga at 1.87 Å (4 O), Ga at 1.89 Å (5 O); H at 1.016 Å", "from_the_defect_Å": 1.02, "in_the_perfect_film": "Ga at 1.82 Å (4 O), Ga at 1.84 Å (5 O), Ga at 2.08 Å (5 O)", "moved_from_there_Å": 0.39, "in_the_perfect_film_in_r²SCAN": {"C_Q_MHz": 5.16, "η": 0.71}, "C_Q_MHz": {"r²SCAN": 6.29, "LAK": 6.17, "HSE06": 6.39}, "η": {"r²SCAN": 0.56, "LAK": 0.67, "HSE06": 0.53}}, {"nucleus": "⁷¹Ga of atom 44", "is": "the most changed metal within 4 Å", "neighbours": "O at 1.89, 1.90, 1.92, 1.93 and 1.94 Å; nearest metal Ga at 3.03 Å", "from_the_defect_Å": 2.58, "in_the_perfect_film": "O at 1.84, 1.92, 1.93, 1.93 and 1.94 Å; nearest metal Ga at 2.86 Å", "moved_from_there_Å": 0.07, "in_the_perfect_film_in_r²SCAN": {"C_Q_MHz": 8.0, "η": 0.65}, "C_Q_MHz": {"r²SCAN": 16.6, "LAK": 16.8, "HSE06": 17.1}, "η": {"r²SCAN": 0.08, "LAK": 0.06, "HSE06": 0.08}}], "other_atoms_within_4_Å": {"columns": "the atom (and its neighbours), its distance from the defect in Å, C_Q in MHz in the perfect film in r²SCAN, the same here in r²SCAN, LAK and HSE06, and η here in r²SCAN", "rows": ["O 73 (In3) 1.58 4.87 2.46 -2.25 2.72 0.99", "Ga 34 (4 O) 2.30 18.3 -22.8 -22.9 -23.9 0.22", "In 4 (6 O) 2.70 208 218 216 229 0.47", "O 89 (InGa2) 2.71 4.90 5.11 4.68 5.33 0.43", "O 137 (InGa2) 2.78 4.17 4.28 3.96 4.48 0.47", "O 135 (In2Ga2) 2.78 -2.75 -2.14 -1.99 -2.20 0.84", "Ga 24 (4 O, was 5 O) 2.84 -19.4 14.7 14.6 15.1 0.22", "O 159 (In2GaZn) 2.87 -3.55 -3.52 -3.37 -3.63 0.27", "O 158 (InGa2) 2.94 5.85 5.95 5.50 6.21 0.38", "In 16 (5 O) 3.00 338 371 367 388 0.43", "In 12 (6 O) 3.04 -215 -178 -177 -188 0.28", "Ga 51 (4 O) 3.15 16.3 -17.3 -17.2 -18.0 0.95", "O 138 (InGa2) 3.21 4.08 4.14 3.97 4.22 0.56", "O 120 (Ga3) 3.24 5.08 5.53 5.05 5.77 0.48", "Ga 26 (4 O) 3.27 24.6 23.9 24.0 24.6 0.74", "Zn 66 (4 O) 3.30 -13.4 -11.9 -12.1 -12.4 0.28", "O 125 (Ga2Zn) 3.36 4.07 4.15 3.88 4.29 0.77", "O 136 (GaZn2) 3.53 4.83 4.93 4.71 5.03 0.61", "O 111 (InGa2) 3.63 5.59 5.57 5.17 5.80 0.33", "O 122 (Ga2Zn) 3.71 5.24 5.34 4.84 5.53 0.81", "O 91 (In3Zn) 3.99 3.05 2.98 2.86 2.99 0.57"]}, "run_times": ["r²SCAN ground state, with core levels and field gradients, in VASP, 2 runs (171 to 172 atoms): 990 to 1,251 s each on 16 vCPUs (AMD EPYC).", "LAK ground state, with core levels and field gradients, in VASP (172 atoms): 1,027 s on 16 vCPUs (AMD EPYC).", "HSE06 ground state, with core levels and field gradients, in VASP (172 atoms): 3,817 s on 16 vCPUs (AMD EPYC)."]}